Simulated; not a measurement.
{"formula": "Tl2CdSnSe4", "space_group": "I-42m", "property": "relaxed structure and ground state", "method": {"name": "HSEsol", "program": "dft", "in_general": "The crystal is relaxed with density functional theory in a plane-wave PAW code, using HSEsol, a hybrid of PBEsol with a quarter of exact exchange at short range, with spin. DFT starts from a learned potential's guess (PET-MAD or PET-OMat) where that lies near the starting structure, and from the starting structure too where the guess goes far. A few collinear magnetic orders are tried wherever a moment survives, and the relaxation keeps the starting symmetry unless such an order lowers it. All this is at 0 K, for perfectly ordered crystals, without zero-point energy, spin–orbit coupling, a Hubbard U or long-range dispersion forces. Here r²SCAN relaxes each crystal first and searches its magnetic orders. HSEsol then relaxes it again on a coarser k-mesh, and its energy is corrected to the usual mesh by the change that r²SCAN shows between the two. In HSE06, where we tested it, that leaves an error of about 2 meV per atom in an insulator, and up to 20 in a metal. Where both functionals give a crystal no moments and a gap of over 0.15 eV, and r²SCAN shows that the coarser mesh displaces its structure, that is corrected in the same way.", "caveats": ["Spin–orbit coupling, which is left out, may narrow or close this gap. In our tests on 202 insulators with thallium, pooled over methods from PBE and r²SCAN to hybrids and G₀W₀, it took 0.15 eV off the gap in the median, and up to 1.0.", "HSEsol keeps HSE06's screening length, which HSE06's authors chose partly by its agreement with 13 solids' measured band gaps, and this crystal may have been among them."]}, "structure": {"cell": {"a": 8.004, "c": 6.836}, "sites": [["Tl", "4c", 0, 0.5, 0], ["Cd", "2a", 0, 0, 0], ["Sn", "2b", 0, 0, 0.5], ["Se", "8i", 0.1733, 0.1733, 0.2655]], "relaxed_in": "HSEsol", "starting_structure": "a calculated one, made by putting other elements into a structure from the Materials Project or the Crystallography Open Database and relaxing it with the learned potential PET-OMat", "before_relaxation": {"space_group": "I-42m", "cell": {"a": 8.253, "c": 7.038}, "sites": [["Tl", "4c", 0, 0.5, 0], ["Cd", "2a", 0, 0, 0], ["Sn", "2b", 0, 0, 0.5], ["Se", "8i", 0.1704, 0.1704, 0.2661]]}}, "values": {"volume_Å3_per_atom": 27.37, "density_g_per_cm3": 7.25, "formation_energy_eV_per_atom": -0.514, "band_gap_eV": 0.96, "least_direct_gap_eV": 0.96, "magnetic_order": "none"}, "notes_on_the_results": {"notes": ["Relaxed Tl₂CdSnSe₄: space group I-42m, 8 atoms in the primitive cell, 27.37 Å³ per atom, 7.25 g/cm³", "Neighbours: Tl has 8 Se (4 at 3.37 and 4 at 3.47 Å) and 2 Tl at 3.42 Å. Cd has 4 Se at 2.67 Å [CdSe₄ tetrahedron, angles 94 to 117°]. Sn has 4 Se at 2.53 Å [SnSe₄ tetrahedron, angles 101 to 114°]. Se has 1 Sn at 2.53 Å, 1 Cd at 2.67 Å (Sn–Se–Cd 82°) and 4 Tl (2 at 3.37 and 2 at 3.47 Å). The shortest Cd–Sn distance is 3.42 Å.", "Formation energy: −0.514 eV per atom, from hcp Tl (space group P6_3/mmc), hcp Cd (space group P6_3/mmc), grey Sn (space group Fd-3m) and trigonal Se (space group P3_121).", "Magnetism: no moments.", "r²SCAN had relaxed the crystal to 28.87 Å³ per atom.", "Band gap (HSEsol): 0.96 eV, direct, at the zone-boundary point k = (1, 0, 0). Spin–orbit coupling, which is left out, may narrow or close this gap. In our tests on 202 insulators with thallium, pooled over methods from PBE and r²SCAN to hybrids and G₀W₀, it took 0.15 eV off the gap in the median, and up to 1.0. On this structure r²SCAN's gap is 0.91 eV, and direct. Here k is in the reciprocal axes of the conventional cell."]}, "run_times": {"this_calculation": ["The learned potential PET-MAD, first guess at the structure, which DFT may not use (8 atoms): 13 s on 4 vCPUs (AMD EPYC).", "r²SCAN single point, 3 runs (8 atoms): from 6 s (3×3×3 k-mesh) to 22 s (6×6×6 k-mesh) on 4 vCPUs (AMD EPYC), summing to 38 s.", "r²SCAN relaxation, 2 runs (8 atoms, 5 steps): 9 s (45 k-points) and 48 s (192 k-points) on 4 vCPUs.", "HSEsol relaxation (8 atoms, 3×3×3 k-mesh, 6 steps): 91 s on 16 vCPUs (AMD EPYC).", "r²SCAN single point with band energies, 2 runs (8 atoms, 5×5×5 k-mesh): 13 s (bands at 3 k-points) and 19 s (bands at 59 k-points) on 4 vCPUs (AMD EPYC).", "HSEsol single point with band energies (8 atoms, 4×4×4 k-mesh, bands at 2 k-points): 60 s on 16 vCPUs (AMD EPYC).", "Together these used 50 vCPU-minutes."]}}